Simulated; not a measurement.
{"formula": "SrCa3Al8", "space_group": "R3m", "property": "electric field gradients and quadrupole couplings", "method": {"name": "r²SCAN", "program": "dft", "known_error": "In our tests on 74 crystals, 83 quadrupole couplings of various elements lay typically 10% from the measured ones, and within 25% four times in five, though small ones can be far off."}, "notes": ["The gradients are for atoms at rest. Vzz is the tensor's principal value of largest size. A coupling is the size of eQVzz/h, for the isotope's tabulated quadrupole moment Q (Stone, IAEA, INDC(NDS)-0833, 2021). A site's number counts its element's sites in the structure's order."], "caution": "Some of these results are doubtful; see the notes after them.", "values": {"sites": {"Sr": {"Vzz_1e21_V_per_m2": -0.23, "asymmetry": 0.0, "isotope": "87Sr", "quadrupole_coupling_size_MHz": 1.68, "highest_NQR_line_MHz": 0.281}, "Ca1": {"Vzz_1e21_V_per_m2": 0.15, "asymmetry": 0.0, "isotope": "43Ca", "quadrupole_coupling_size_MHz": 0.149, "highest_NQR_line_MHz": 0.032}, "Ca2": {"Vzz_1e21_V_per_m2": 0.07, "asymmetry": 0.0, "isotope": "43Ca", "quadrupole_coupling_size_MHz": 0.07, "highest_NQR_line_MHz": 0.015}, "Ca3": {"Vzz_1e21_V_per_m2": -0.11, "asymmetry": 0.0, "isotope": "43Ca", "quadrupole_coupling_size_MHz": 0.109, "highest_NQR_line_MHz": 0.023}, "Al1": {"Vzz_1e21_V_per_m2": 1.01, "asymmetry": 0.0, "Vzz_axis": "along c", "isotope": "27Al", "quadrupole_coupling_size_MHz": 3.58, "highest_NQR_line_MHz": 1.07}, "Al2": {"Vzz_1e21_V_per_m2": 0.54, "asymmetry": 0.0, "Vzz_axis": "along c", "isotope": "27Al", "quadrupole_coupling_size_MHz": 1.93, "highest_NQR_line_MHz": 0.578}, "Al3": {"Vzz_1e21_V_per_m2": 0.8, "asymmetry": 0.32, "Vzz_axis": "at 38° to its shortest bond (to Al)", "isotope": "27Al", "quadrupole_coupling_size_MHz": 2.82, "highest_NQR_line_MHz": 0.83}, "Al4": {"Vzz_1e21_V_per_m2": 0.78, "asymmetry": 0.32, "Vzz_axis": "at 33° to its shortest bond (to Al)", "isotope": "27Al", "quadrupole_coupling_size_MHz": 2.77, "highest_NQR_line_MHz": 0.816}}}, "structure": {"cell": {"a": 5.697, "c": 27.899}, "sites": [["Sr", "3a", 0, 0, 0], ["Ca", "3a", 0, 0, 0.1255], ["Ca", "3a", 0, 0, 0.5001], ["Ca", "3a", 0, 0, 0.6243], ["Al", "3a", 0, 0, 0.3124], ["Al", "3a", 0, 0, 0.8125], ["Al", "9b", 0.1663, 0.8337, 0.3971], ["Al", "9b", 0.1672, 0.8328, 0.8946]], "relaxed_in": "r²SCAN", "starting_structure": "a calculated one from the Alexandria database"}, "ground_state": {"method": "r²SCAN", "program": "dft", "energy_above_hull_meV_per_atom": 11, "magnetic_order": "none"}, "notes_on_the_results": {"notes": ["At Al3, a coarser mesh of k-points changes the gradient by 6%.", "At Al4, a coarser mesh of k-points changes the gradient by 7%.", "By Löwdin's projections, Al1's p orbital along the axis of Vzz holds 0.64 electrons, and the two across it 0.80 each on average; Al3's p orbital along the axis of Vzz holds 0.65 electrons, and the two across it 0.81 each on average; Al4's p orbital along the axis of Vzz holds 0.65 electrons, and the two across it 0.82 each on average. These counts move charge from anions to cations, so they compare only between sites with like neighbours, and to about 0.03 electron. In our tests an imbalance of under 0.2 electron followed the gradient poorly.", "At Sr, Ca1, Ca2 and Ca3, a coarser mesh of k-points may change the gradient by up to a quarter, or by 0.04 × 10²¹ V/m² where it is small."]}, "run_times": {"this_property": ["r²SCAN single point with electric field gradients (12 atoms, 864 k-points): 11 s on 16 vCPUs (AMD EPYC).", "r²SCAN single point with electric field gradients (12 atoms, 392 k-points): 16 s on 4 vCPUs (AMD EPYC).", "r²SCAN single point (12 atoms, 392 k-points): 20 s on 4 vCPUs (AMD EPYC).", "Together these used 5.3 vCPU-minutes."]}}